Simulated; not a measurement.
{"material": "amorphous SiO₂/largely crystalline HfO₂ with an oxide layer of 50% Ge and 50% La, at 3.6×10¹⁴ cations/cm²", "family": "thinner and thicker dipole layers between amorphous silica and largely crystalline hafnia", "design": {"dopant": "La", "codopant": "Ge", "share": 50, "cations": 4}, "added_cations_1e14_per_cm2": {"Ge": 1.81, "La": 1.81}, "method": "Learned potentials made this structure. NEP89 quenched the two films, and PET-MAD relaxed them, and then, with every mass set to 25 u, melted the middle of the stack at 5000 K, held it at 3200 K for 4.5 ps, cooled it to 1400 K in 9 ps and then to 100 K, and relaxed it. r²SCAN at 500 eV (PAW, Γ point, dipole correction) then relaxed it for up to 12 steps, towards 0.12 eV/Å. Atoms tagged 0 stayed where the potentials put them, and those tagged 2 moved as one body. The undoped stacks' and crystalline oxides' values were calculated beforehand in the DFT code, with the same PAW files. A threshold shift is the vacuum step of a blank, which is the same stack with a layer of HfO₂, less this stack's. The blank's layer has as many cations as this one. What HSE06 adds to the blank is taken from a blank with eight. No cell was tested for whether bonds still join the silica to the hafnia.", "check_against_measurements": "At this dose the method failed its check. With La, Al and Y, mean shifts from the blank were 0.165 V off, where predicting no shift gives 0.166, though the three came out in the measured order. From the stack with no layer, which wasn't the check's zero, they were 0.05 V off. The measured values were interpolated or scaled from other doses, and the other elements and quantities are unchecked at this one. No measured shift was compared for Ge. Measured with La alone, in other stacks: −55 mV for each 10¹⁴/cm² (Suarez-Segovia et al., IEEE Electron Device Letters), and −0.35 V from a cap of unknown dose (Sato et al., VLSI Symposium 2008).", "limits": "There is no silicon channel, gate metal or fixed charge, and the layer was put at the interface by hand. The potentials have no explicit long-range electrostatics. PET-MAD's energies favour large dipoles more than r²SCAN's do, so it probably exaggerates differences between layers. The slab's free faces can set its gap. The melt's height is fixed by an assumed volume for each oxide, which the added thickness mostly repeats.", "note": "This is one small glass. Its step scatters from glass to glass by 0.6 to 1.2 V, depending on the layer, so only the mean of many is a prediction. A state's shares are as the DFT code divides it among the atoms, and another division would give other shares.", "zero_of_the_shifts": "The blank only adds HfO₂ to HfO₂, which should shift nothing, yet its vacuum step lies 0.21 ± 0.05 V from that of the stack with no layer, for an unknown cause. So the zero of these shifts is unsure by about that much, and those from the blank were mostly more negative than the measured ones.", "threshold_shift_of_all_cells_V": {"mean": -0.225, "standard_error": 0.069, "cells": 127, "mean_from_the_stack_with_no_layer": -0.007}, "r2SCAN": {"vacuum_step_hafnia_less_silica_eV": -1.517, "slab_gap_eV": 3.64, "highest_filled_state_shares": {"O": 0.95, "Si": 0.0, "Hf": 0.05, "Ge": 0.0, "La": 0.0}, "lowest_empty_state_shares": {"O": 0.37, "Si": 0.0, "Hf": 0.63, "Ge": 0.0, "La": 0.0}, "threshold_shift_V": -0.474, "largest_force_left_eV_per_angstrom": 0.087, "dopants": {"Ge": {"effective_coordination_number": 3.92, "oxygen_bond_angstrom": 1.755, "share_of_its_oxygens_on_Si": 0.38, "share_of_its_oxygens_on_Hf": 0.75}, "La": {"effective_coordination_number": 5.97, "oxygen_bond_angstrom": 2.454, "share_of_its_oxygens_on_Si": 0.43, "share_of_its_oxygens_on_Hf": 0.79}}, "Si_O_Si_bridges": 41, "oxygens_on_one_Si": 14, "O_O_bonds": 0}, "structure_from_the_learned_potentials": {"cell_angstrom": [10.5, 10.5, 28.0], "elements": "O O O Si O O O Si Si Si O O O O Si O O O O O O O O O O Si Si O O O Si Si O Si O O Si O O O Si Si Si O Si O O Si O O O O O O O O Si O Si O O Si Si O Si O Si Si O Si O O O Hf O O Hf O O Hf O O O Hf O O Hf Hf Hf O O Hf Hf O O O Hf Hf O O O O O O O Hf O Hf Hf Hf O O O O O O O Hf O O Hf O O Hf O Hf O O O Hf Hf O Hf O O O O O O O O Hf Hf O O O Ge O O La O La Ge O O", "tags": "10011101101011011000001010011010111000100000101001110010001011000011011122122111111212222111221121222212211112121222111122112111111121211222212111111111111", "positions_angstrom": [[6.984, 5.283, 11.731], [8.244, 7.063, 5.264], [1.873, 1.411, 7.083], [6.125, 3.924, 11.778], [1.735, 4.301, 12.471], [2.045, 5.964, 10.258], [1.326, 9.439, 7.352], [7.288, 6.494, 10.738], [10.05, 2.779, 9.714], [7.905, 9.722, 8.559], [5.632, 1.201, 13.786], [9.821, 8.393, 6.542], [6.044, 7.517, 10.756], [0.352, 1.987, 12.985], [4.308, 3.884, 6.472], [2.343, 8.512, 11.998], [2.762, 2.477, 14.117], [9.495, 9.501, 8.889], [7.973, 9.884, 5.349], [5.726, 4.216, 5.749], [7.394, 2.097, 5.616], [3.8, 10.243, 7.577], [9.501, 1.707, 10.812], [7.485, 3.846, 7.666], [7.362, 5.977, 9.228], [7.238, 3.66, 6.053], [0.405, 1.994, 6.832], [3.444, 3.888, 10.564], [7.161, 2.86, 12.407], [1.698, 5.361, 7.819], [3.94, 7.852, 15.153], [2.68, 9.256, 8.2], [5.798, 3.369, 10.26], [3.12, 9.767, 11.288], [0.979, 3.382, 10.158], [7.784, 0.582, 7.678], [1.443, 4.853, 6.288], [3.001, 4.612, 5.778], [0.8, 3.937, 14.836], [8.394, 4.509, 5.274], [8.338, 4.94, 8.523], [3.43, 1.327, 7.473], [1.965, 6.646, 8.758], [0.536, 7.417, 8.815], [6.21, 9.094, 11.073], [4.382, 4.26, 8.076], [9.127, 4.109, 9.65], [0.031, 8.687, 7.945], [7.431, 8.528, 7.521], [2.484, 9.752, 9.768], [3.015, 0.435, 12.406], [4.716, 9.641, 11.104], [0.649, 3.451, 6.196], [0.347, 5.81, 5.485], [7.001, 9.832, 9.856], [4.195, 2.248, 6.385], [9.213, 5.822, 5.8], [9.158, 5.789, 7.427], [7.101, 1.833, 13.623], [9.852, 1.128, 5.952], [2.765, 7.156, 14.232], [1.333, 3.089, 13.578], [8.248, 0.815, 6.125], [3.086, 7.684, 8.14], [8.273, 8.459, 6.105], [10.147, 2.132, 8.228], [1.983, 4.436, 10.843], [4.404, 3.332, 9.422], [3.798, 1.894, 8.945], [9.73, 1.046, 12.294], [0.133, 7.572, 13.651], [6.876, 4.25, 17.499], [9.229, 1.152, 20.46], [5.306, 9.988, 21.161], [3.324, 7.775, 16.617], [4.032, 2.846, 22.359], [5.505, 6.309, 20.848], [4.308, 4.216, 16.582], [9.638, 8.019, 20.126], [3.27, 4.925, 18.347], [4.71, 6.376, 18.657], [10.067, 1.248, 16.118], [7.366, 2.577, 15.125], [2.925, 7.871, 22.105], [1.652, 4.91, 17.094], [1.137, 4.522, 20.666], [5.399, 2.776, 20.818], [7.859, 1.109, 21.996], [0.467, 6.518, 20.648], [9.442, 3.815, 16.84], [2.006, 1.23, 16.674], [6.704, 0.043, 18.38], [2.685, 4.525, 21.968], [3.486, 9.826, 22.554], [8.956, 4.012, 20.152], [2.767, 2.914, 18.398], [0.066, 2.72, 20.925], [3.481, 1.033, 18.135], [6.104, 8.257, 21.65], [6.954, 6.096, 22.346], [3.891, 4.429, 20.323], [6.419, 4.494, 20.441], [4.505, 9.261, 14.675], [8.819, 9.63, 21.959], [1.23, 8.466, 21.196], [0.747, 10.084, 16.728], [5.272, 2.175, 18.636], [8.929, 8.427, 12.68], [5.746, 2.858, 16.824], [8.08, 7.73, 21.52], [7.56, 1.602, 17.448], [9.228, 2.779, 22.478], [8.019, 6.587, 16.936], [1.554, 2.855, 22.53], [1.655, 6.28, 22.409], [1.209, 0.863, 20.99], [7.304, 9.178, 16.944], [8.902, 8.12, 18.198], [10.132, 9.99, 12.223], [8.459, 0.991, 13.354], [10.316, 9.959, 20.397], [3.958, 7.899, 20.447], [10.022, 9.923, 18.402], [3.78, 0.659, 14.265], [6.242, 0.166, 22.736], [6.917, 7.637, 15.72], [7.622, 9.32, 19.534], [0.264, 2.498, 18.875], [4.863, 9.825, 18.757], [3.363, 8.055, 18.549], [8.145, 5.111, 18.666], [5.186, 6.784, 15.113], [7.991, 4.422, 21.844], [4.562, 1.135, 16.373], [6.522, 1.047, 20.432], [2.08, 6.628, 19.131], [7.426, 6.733, 19.733], [6.752, 2.861, 22.326], [9.384, 6.155, 21.856], [3.908, 1.049, 20.482], [4.11, 6.137, 22.367], [0.997, 2.95, 17.194], [2.784, 1.245, 22.129], [2.218, 9.769, 18.223], [10.298, 8.251, 16.592], [1.768, 9.732, 14.787], [8.706, 2.299, 16.342], [4.945, 4.156, 12.836], [9.872, 6.203, 18.537], [10.406, 6.022, 15.897], [8.664, 7.211, 11.197], [3.64, 4.804, 14.413], [1.619, 8.433, 13.574], [8.157, 7.539, 14.319], [7.112, 9.271, 12.389]]}, "structure_after_r2SCAN": {"cell_angstrom": [10.5, 10.5, 28.0], "elements": "O O O Si O O O Si Si Si O O O O Si O O O O O O O O O O Si Si O O O Si Si O Si O O Si O O O Si Si Si O Si O O Si O O O O O O O O Si O Si O O Si Si O Si O Si Si O Si O O O Hf O O Hf O O Hf O O O Hf O O Hf Hf Hf O O Hf Hf O O O Hf Hf O O O O O O O Hf O Hf Hf Hf O O O O O O O Hf O O Hf O O Hf O Hf O O O Hf Hf O Hf O O O O O O O O Hf Hf O O O Ge O O La O La Ge O O", "tags": "10011101101011011000001010011010111000100000101001110010001011000011011122122111111212222111221121222212211112121222111122112111111121211222212111111111111", "positions_angstrom": [[6.978, 5.334, 11.684], [8.244, 7.063, 5.264], [1.873, 1.411, 7.083], [6.202, 3.926, 11.71], [1.693, 4.384, 12.424], [2.065, 5.982, 10.252], [1.326, 9.439, 7.352], [7.254, 6.532, 10.67], [10.052, 2.793, 9.698], [7.905, 9.722, 8.559], [5.733, 1.334, 13.697], [9.821, 8.393, 6.542], [6.013, 7.555, 10.732], [0.436, 1.995, 12.884], [4.308, 3.884, 6.472], [2.353, 8.669, 11.926], [2.756, 2.65, 14.066], [9.495, 9.501, 8.889], [7.973, 9.884, 5.349], [5.726, 4.216, 5.749], [7.394, 2.097, 5.616], [3.8, 10.243, 7.577], [9.509, 1.707, 10.774], [7.485, 3.846, 7.666], [7.317, 5.973, 9.178], [7.238, 3.66, 6.053], [0.405, 1.994, 6.832], [3.447, 3.894, 10.567], [7.317, 2.895, 12.249], [1.698, 5.361, 7.819], [3.955, 8.035, 14.911], [2.68, 9.256, 8.2], [5.813, 3.374, 10.214], [3.135, 9.912, 11.222], [0.99, 3.393, 10.118], [7.784, 0.582, 7.678], [1.443, 4.853, 6.288], [3.001, 4.612, 5.778], [0.628, 3.959, 14.737], [8.394, 4.509, 5.274], [8.338, 4.94, 8.523], [3.43, 1.327, 7.473], [1.965, 6.646, 8.758], [0.536, 7.417, 8.815], [6.198, 9.131, 11.064], [4.382, 4.26, 8.076], [9.13, 4.128, 9.657], [0.031, 8.687, 7.945], [7.431, 8.528, 7.521], [2.473, 9.835, 9.723], [3.057, 0.633, 12.276], [4.723, 9.713, 11.057], [0.649, 3.451, 6.196], [0.347, 5.81, 5.485], [7.018, 9.851, 9.86], [4.195, 2.248, 6.385], [9.213, 5.822, 5.8], [9.158, 5.789, 7.427], [7.205, 1.941, 13.52], [9.852, 1.128, 5.952], [2.719, 7.303, 14.116], [1.3, 3.164, 13.523], [8.248, 0.815, 6.125], [3.086, 7.684, 8.14], [8.273, 8.459, 6.105], [10.147, 2.132, 8.228], [1.979, 4.45, 10.805], [4.404, 3.332, 9.417], [3.798, 1.894, 8.945], [9.785, 1.065, 12.248], [0.154, 7.621, 13.494], [6.856, 4.415, 17.3], [9.262, 1.353, 20.215], [5.339, 10.19, 20.916], [3.447, 8.083, 16.41], [4.065, 3.047, 22.114], [5.538, 6.51, 20.603], [4.339, 4.405, 16.315], [9.668, 8.233, 19.886], [3.303, 5.148, 18.102], [4.734, 6.585, 18.401], [10.111, 1.525, 15.976], [7.462, 2.813, 14.94], [2.958, 8.073, 21.86], [1.716, 5.133, 16.798], [1.17, 4.723, 20.421], [5.432, 2.977, 20.573], [7.892, 1.31, 21.752], [0.501, 6.72, 20.403], [9.418, 4.077, 16.78], [2.044, 1.401, 16.48], [6.686, 0.228, 18.115], [2.718, 4.726, 21.723], [3.519, 10.028, 22.309], [8.998, 4.211, 19.919], [2.813, 3.136, 18.145], [0.1, 2.921, 20.68], [3.486, 1.232, 17.948], [6.138, 8.459, 21.405], [6.987, 6.298, 22.101], [3.924, 4.63, 20.078], [6.453, 4.696, 20.196], [4.458, 9.433, 14.353], [8.852, 9.832, 21.714], [1.264, 8.668, 20.951], [0.725, 10.298, 16.557], [5.292, 2.361, 18.391], [8.946, 8.447, 12.566], [5.761, 3.04, 16.572], [8.113, 7.932, 21.275], [7.575, 1.788, 17.237], [9.261, 2.98, 22.233], [7.974, 6.761, 16.763], [1.587, 3.056, 22.286], [1.689, 6.482, 22.164], [1.242, 1.064, 20.745], [7.287, 9.361, 16.673], [8.878, 8.313, 17.986], [10.183, 10.007, 12.174], [8.528, 1.026, 13.323], [10.35, 10.16, 20.152], [3.992, 8.1, 20.202], [9.971, 10.141, 18.176], [3.849, 0.862, 14.129], [6.276, 0.367, 22.491], [6.918, 7.783, 15.506], [7.59, 9.512, 19.286], [0.325, 2.684, 18.642], [4.848, 10.019, 18.544], [3.365, 8.292, 18.335], [8.179, 5.279, 18.418], [5.193, 6.964, 14.834], [8.024, 4.624, 21.599], [4.609, 1.262, 16.194], [6.555, 1.249, 20.187], [2.107, 6.824, 18.89], [7.473, 6.928, 19.502], [6.786, 3.063, 22.082], [9.417, 6.356, 21.611], [3.942, 1.251, 20.238], [4.143, 6.338, 22.122], [1.053, 3.157, 16.957], [2.818, 1.447, 21.884], [2.171, 9.968, 18.071], [10.273, 8.458, 16.378], [1.695, 9.896, 14.646], [8.743, 2.557, 16.215], [5.058, 4.068, 12.823], [9.889, 6.415, 18.294], [10.359, 6.216, 15.69], [8.645, 7.255, 11.077], [3.657, 4.986, 14.194], [1.573, 8.595, 13.461], [8.224, 7.493, 14.183], [7.11, 9.287, 12.383]]}, "run_times": ["melt and quench of 2 cells with the learned potential PET-MAD, 64 runs (155 atoms): 2,180 to 5,433 s each on 4 vCPUs (AMD EPYC, Intel Xeon).", "r²SCAN relaxation, 128 runs (155 atoms): 104 to 811 s each on 16 vCPUs (AMD EPYC, Intel Xeon).", "HSE06 single point, 4 runs (155 atoms): 494 to 588 s each on 16 vCPUs (AMD EPYC)."]}